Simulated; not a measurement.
{"formula": "Li4(OH)3Cl", "space_group": "P2_1/m", "property": "band gap under pressure", "method": {"name": "r²SCAN, from cells of slightly less and more volume with the shape and atoms relaxed, at 0 K", "program": "dft", "known_error": "In our tests of r²SCAN on nine mostly stiff crystals without moments, the gap's dE/d ln V was on average 1.0 eV from the measured one and its dE/dP 7 meV per GPa, though a soft crystal's error per GPa can be many times that."}, "notes": ["The remaining notes are on the crystal's structure and ground state.", "The gap in r²SCAN is typically 20 to 30% too narrow, by our tests."], "structure": {"cell": {"a": 5.345, "b": 7.342, "c": 6.177, "beta": 93.39}, "sites": [["Li", "2e", 0.0696, 0.25, 0.419], ["Li", "2e", 0.3933, 0.25, 0.1693], ["Li", "4f", 0.3516, 0.5162, 0.6435], ["O", "2e", 0.751, 0.25, 0.2483], ["O", "4f", 0.2864, 0.0499, 0.3443], ["H", "2e", 0.8361, 0.25, 0.115], ["H", "4f", 0.187, 0.5384, 0.2625], ["Cl", "2e", 0.1733, 0.25, 0.8207]], "relaxed_in": "r²SCAN", "starting_structure": "a calculated one from the Materials Project"}, "values": {"gap_slope_with_pressure_meV_per_GPa": 129, "gap_slope_with_log_volume_eV": -2.87, "least_direct_gap_slope_with_log_volume_eV": -2.87, "hydrostatic_bulk_modulus_GPa": 22.2}, "ground_state": {"method": "r²SCAN", "program": "dft", "energy_above_hull_meV_per_atom": 0, "band_gap_eV": 5.38, "magnetic_order": "none"}, "notes_on_the_results": {"notes": ["With 2% less and more volume (steps of 0.02 in ln V), and the shape and atoms relaxed, the pressure changes by +0.48 and −0.41 GPa, which is a bulk modulus of 22.2 GPa. Each 1% of volume changes a by 0.23%, b by 0.35% and c by 0.45%, and the angles too.", "The r²SCAN gap changes by +59 meV when squeezed and by −55 meV when stretched, so dE/d ln V is −2.87 eV and dE/dP is 129.2 meV per GPa.", "The gap stays direct, so the least direct gap has nearly the same slope."]}, "run_times": {"this_property": ["r²SCAN relaxation in a fixed cell, 9 runs (22 atoms, 160 k-points): from 8 s (2 steps) to 17 s (3 steps) on 16 vCPUs (AMD EPYC), summing to 1.9 min.", "r²SCAN single point with band energies, 3 runs (22 atoms, bands at 50 k-points): from 6 s to 8 s (both of those: 45 k-points) on 16 vCPUs (AMD EPYC), summing to 21 s.", "Together these used 37 vCPU-minutes."]}}